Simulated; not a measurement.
{"formula": "ScMg4Pd5", "space_group": "P4/mmm", "property": "relaxed structure and formation energy", "method": {"name": "r²SCAN", "program": "dft", "known_error": "On alloys and other crystals with few anions or none in our tests, it missed measured formation enthalpies by 0.05 eV per atom and volumes by 1.5% on average. Its competing phases and elements may have used any of our builds. Put on one zero, their energies agreed within 0.13 meV per atom in nine of ten, but about one magnetic run in fifty ended in another state."}, "notes": ["A learned potential took the relaxation's first steps, and DFT finished it. No distortion of lower symmetry was looked for, except any that an order of spins or orbitals brings, so the crystal may be unstable against one.", "The hull is built from a list of measured and predicted phases of these elements, in the same method. Most of those were relaxed by a learned potential and then loosely by DFT, which in a few left the potential's cell as it was.", "In our tests the cohesive energies of 22 transition metals missed by 0.4 eV per atom on average, and a compound carries its elements' errors in proportion.", "The states at the Fermi level are averaged over about 0.1 eV.", "A label such as Mg1 counts that element's sites, in the structure's order.", "The formation energy is relative to hcp Sc (ferromagnetic in r²SCAN, unlike the real metal; the moments lower that metal by about 40 meV per Sc atom), hcp Mg and fcc Pd (ferromagnetic in r²SCAN, unlike the real metal; the moments lower that metal by about 10 meV per Pd atom).", "Our list of phases has no other structure of this formula, so none was compared."], "values": {"formation_energy_eV_per_atom": -0.76, "energy_above_hull_meV_per_atom": 5, "cohesive_energy_eV_per_atom": 3.9, "band_gap_eV": 0.0, "states_at_fermi_level_per_eV_per_atom": 0.39, "unenhanced_sommerfeld_coefficient_mJ_per_K2_per_mol_of_atoms": 0.92, "density_g_per_cm3": 6.92, "volume_Å3_per_atom": 16.19, "magnetic_order": "none", "dimensions_of_bonding": 3, "is_polar": false, "nearest_neighbours_Å": {"Mg–Pd": 2.73, "Sc–Pd": 2.79}, "neighbours": {"Sc": "8 Pd at 2.79 Å, 2 Mg at 3.15 Å and 4 Sc at 3.25 Å", "Mg1": "8 Pd (4 at 2.73 and 4 at 2.79 Å), 1 Mg at 3.00 Å and 1 Sc at 3.15 Å", "Mg2": "8 Pd (4 at 2.75 and 4 at 2.76 Å) and 2 Mg at 3.00 and 3.02 Å", "Pd1": "8 Mg at 2.75 Å and 2 Pd at 3.03 Å", "Pd2": "4 Mg at 2.79 Å, 4 Sc at 2.79 Å and 6 Pd (1 at 3.05, 1 at 3.15 and 4 at 3.25 Å)", "Pd3": "8 Mg (4 at 2.73 and 4 at 2.76 Å) and 2 Pd at 3.03 and 3.05 Å"}, "lowest_mixture_of_other_formulas": [{"formula": "ScMg3Pd4", "space_group": "P4/mmm", "share_of_atoms": 0.8, "formation_energy_eV_per_atom": -0.777, "structure_is_from": "Alexandria"}, {"formula": "MgPd", "space_group": "Pm-3m", "share_of_atoms": 0.2, "formation_energy_eV_per_atom": -0.717, "structure_is_from": "the Materials Project"}], "energy_above_that_mixture_meV_per_atom": 5}, "structure": {"cell": {"a": 3.253, "c": 15.299}, "sites": [["Sc", "1a", 0, 0, 0], ["Mg", "2g", 0, 0, 0.2056], ["Mg", "2g", 0, 0, 0.4015], ["Pd", "1d", 0.5, 0.5, 0.5], ["Pd", "2h", 0.5, 0.5, 0.1029], ["Pd", "2h", 0.5, 0.5, 0.302]], "relaxed_in": "r²SCAN", "before_relaxation": {"source": "a calculated one from the Alexandria database", "space_group": "P4/mmm", "cell": {"a": 3.231, "c": 15.882}, "sites": [["Sc", "1a", 0, 0, 0], ["Mg", "2g", 0, 0, 0.2053], ["Mg", "2g", 0, 0, 0.4017], ["Pd", "1d", 0.5, 0.5, 0.5], ["Pd", "2h", 0.5, 0.5, 0.1032], ["Pd", "2h", 0.5, 0.5, 0.3027]]}}, "notes_on_the_results": {"notes": ["The relaxed crystal is itself among the listed phases, one from Alexandria.", "No lower state came from starting with parallel spins."]}, "run_times": {"relaxation_and_ground_state": ["The learned potential PET-MAD, first guess at the structure, which DFT may not use (10 atoms): 15 s on 4 vCPUs (Intel Xeon).", "r²SCAN single point, 5 runs (10 atoms): from 11 s (50 k-points, spin-polarised) to 23 s (576 k-points) on 4 vCPUs (AMD EPYC), summing to 78 s.", "r²SCAN relaxation (10 atoms, 256 k-points, 6 steps): 13 s on 16 vCPUs (AMD EPYC).", "r²SCAN single point with band energies (10 atoms, 288 k-points, bands at 141 k-points): 11 s on 16 vCPUs (AMD EPYC).", "Together these used 13 vCPU-minutes."]}}